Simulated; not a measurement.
{"molecule": "Cu(MeCp)2", "what": "The cross section and rate for the ionisation of bis(methylcyclopentadienyl)copper by electrons, with its polarisability, in the gas", "formula": "C12H14Cu", "ligands": {"MeCp": "methylcyclopentadienyl"}, "about": "Each species is calculated as one molecule in vacuum, in its lowest form found. Molecules are chosen to fill series, and some have never been made.", "series": ["The ions of M(MeCp)2, in the gas", "The ions of CuX2, in the gas"], "method": {"structure": "The lowest form found of the neutral, a doublet, from starts that the learned potential OrbMol-v2 proposed. It was relaxed in ωB97X-D3(BJ), in PySCF.", "cross_section": "The binary-encounter-Bethe (BEB) model of Kim and Rudd (Phys. Rev. A 50, 3954), a formula with no fitted constant, on the binding and kinetic energies of Hartree–Fock orbitals from PySCF 2.15.1. Those are in def2-TZVP. The level with the largest share (63%) of the orbital that ωB97X-D3(BJ)'s ion lacks is moved to ωB97M-V's vertical ionisation energy, as is any that lies above that, and the others keep Hartree–Fock's energies, which are often too deep. The rates depend strongly on those levels, so they're rougher than the peak. It's the total over all the ions that a collision gives, but leaves out excitation followed by autoionisation. Orbitals of like energies are listed together. Atoms beyond Ne have that basis uncontracted, and SBKJC core potentials, after Huo and Kim (Chem. Phys. Lett. 319, 576). Ionisation from those cores is left out.", "on_G₀W₀'s_levels": "The same sum, on ωB97X-D3(BJ)'s orbitals in that basis, with their binding energies from PySCF's G₀W₀ (density-fitted, by analytic continuation), and with no level moved. Each estimates a band of the photoelectron spectrum, without spin–orbit coupling, though beyond about 20 eV a real band often breaks up into satellites. Levels that DFT puts deeper than 40 eV only keep DFT's energies, and are marked so. A level's make-up is Löwdin's, in the free atoms' orbitals. Each spin has levels of its own, which only roughly stand for the ion's multiplets.", "dipole_and_polarisability": "ωB97M-V without its VV10 term, in PySCF, with all electrons in x2c-TZVPPall and diffuse functions. The polarisability is the electronic part alone, from the dipole in small static fields."}, "checks_against_measurements": ["On 1 measured peak cross section of a transition metal's compound, BEB on Hartree–Fock's levels is off by 0.30 Å² (2.0%), but that is too few to judge. BEB on G₀W₀'s levels is off by 9.7%.", "The rates, and the cross sections away from the peak, aren't checked.", "On 23 measured first photoelectron bands of transition metals' compounds (mostly closed shells), G₀W₀ is off by a mean of 0.25 eV (2.6%) and at most 0.7 eV, which passes the limit of 5% that was set beforehand. Their deeper levels aren't checked.", "On 16 measured polarisabilities (of hydrides, halides, three metallocenes and OsO4), ωB97M-V is off by a mean of 0.31 Å³ (3.6%), which passes the limit of 6% that was set beforehand, as do its trends. It had no case like this one, so this counts as unchecked."], "doubts": ["Some of these results are doubtful; see the notes after them."], "vertical_ionisation_energy_eV": {"ωB97M-V": 6.96, "PBE0-D3(BJ)": 6.84, "r²SCAN-D4": 6.68, "B2GP-PLYP-D3(BJ)": 6.43}, "Hartree–Fock_orbitals_[binding_eV,kinetic_eV,electrons]": [[7.7, 39.1, 1, "moved to the ionisation energy"], [7.9, 37.1, 1], [8.1, 40.2, 2], [8.6, 32.1, 1], [8.9, 35.4, 1], [9.2, 30.2, 2], [13.1, 36.5, 2], [13.4, 30.6, 2], [13.5, 35.1, 2], [13.8, 39.7, 3], [14.0, 37.9, 3], [14.4, 28.5, 2], [14.6, 45.1, 1], [14.7, 39.0, 5], [15.4, 28.5, 4], [15.7, 28.2, 2], [16.1, 33.1, 1], [16.2, 26.7, 1], [17.3, 198.1, 1], [17.7, 157.7, 1], [18.0, 64.9, 2], [18.0, 185.2, 2], [18.4, 86.6, 1], [18.8, 136.9, 1], [19.0, 194.2, 2], [19.5, 122.5, 2], [19.6, 60.4, 2], [19.7, 98.8, 1], [19.9, 145.3, 1], [20.2, 81.9, 2], [20.3, 65.5, 1], [20.5, 163.4, 1], [21.6, 239.8, 1], [23.9, 39.3, 1], [24.3, 42.3, 2], [24.6, 44.6, 1], [26.0, 43.4, 4], [27.5, 38.5, 4], [31.4, 38.1, 2], [32.0, 37.9, 2], [95.3, 138.1, 3], [97.3, 138.6, 1], [99.6, 139.5, 2], [144.5, 72.4, 1], [147.5, 72.9, 1], [305.4, 435.9, 24]], "BEB_cross_section_Å²": {"8 eV": 0.154, "10 eV": 1.37, "12 eV": 2.86, "15 eV": 5.27, "20 eV": 11.0, "30 eV": 19.5, "50 eV": 27.0, "70 eV": 28.8, "100 eV": 28.3, "200 eV": 23.0, "500 eV": 13.9, "1000 eV": 8.55}, "its_peak": {"eV": 77, "Å²": 28.9}, "BEB_rate_coefficient_for_Maxwellian_electrons_m³_per_s": {"kT = 2 eV": {"value": 1.5e-15, "with_the_methods'_highest_and_lowest_ionisation_energies": [1.5e-15, 1.7e-15]}, "kT = 3 eV": {"value": 8.8e-15, "with_the_methods'_highest_and_lowest_ionisation_energies": [8.8e-15, 9.4e-15]}, "kT = 5 eV": {"value": 4.5e-14, "with_the_methods'_highest_and_lowest_ionisation_energies": [4.5e-14, 4.7e-14]}, "kT = 10 eV": {"value": 2.1e-13, "with_the_methods'_highest_and_lowest_ionisation_energies": [2.1e-13, 2.1e-13]}}, "on_G₀W₀'s_levels": {"G₀W₀_levels_[binding_eV,kinetic_eV,electrons,make-up]": [[7.0, 70.7, 1, "86% C 2p"], [7.3, 69.0, 2, "85% C 2p"], [7.8, 36.0, 1, "93% C 2p"], [8.3, 46.8, 1, "87% C 2p"], [8.3, 52.3, 1, "87% C 2p"], [8.6, 35.7, 1, "94% C 2p"], [9.4, 152.1, 1, "59% Cu 3d, 38% C 2p"], [10.0, 215.3, 1, "80% Cu 3d"], [10.0, 242.4, 1, "91% Cu 3d"], [10.3, 214.2, 3, "78% Cu 3d"], [10.3, 237.7, 1, "87% Cu 3d"], [10.5, 212.5, 2, "76% Cu 3d"], [11.6, 120.9, 1, "49% C 2p, 36% Cu 3d"], [12.0, 31.2, 1, "85% C 2p"], [12.1, 47.9, 2, "69% C 2p, 23% H 1s"], [12.1, 58.0, 1, "65% C 2p, 23% H 1s"], [12.1, 83.9, 1, "59% C 2p, 21% Cu 3d"], [12.3, 35.4, 1, "82% C 2p"], [12.6, 44.6, 2, "84% C 2p"], [12.6, 48.9, 2, "80% C 2p"], [13.1, 35.4, 2, "72% C 2p, 22% H 1s"], [13.1, 40.5, 3, "72% C 2p, 22% H 1s"], [13.1, 62.3, 1, "66% C 2p"], [13.1, 92.4, 1, "50% C 2p, 28% Cu 3d"], [13.3, 49.4, 1, "66% C 2p, 24% H 1s"], [13.8, 44.9, 2, "64% C 2p, 26% H 1s"], [14.2, 32.1, 3, "66% C 2p, 27% H 1s"], [14.5, 28.7, 4, "67% C 2p, 26% H 1s"], [14.7, 27.4, 1, "78% C 2p"], [16.5, 34.4, 4, "62% C 2p, 21% H 1s"], [17.3, 34.1, 4, "53% C 2p, 24% H 1s"], [17.8, 36.6, 4, "51% C 2p, 24% C 2s"], [21.0, 40.7, 4, "46% C 2s, 30% C 2p"], [22.1, 42.3, 4, "55% C 2s, 30% C 2p"], [23.6, 38.6, 4, "57% C 2s, 23% C 2p"], [26.5, 38.5, 4, "66% C 2s, 24% C 2p"], [80.0, 137.5, 6, "100% Cu 3p", "DFT's"], [123.8, 72.1, 2, "98% Cu 3s", "DFT's"], [279.6, 435.4, 24, "99% C 1s", "DFT's"]], "BEB_cross_section_Å²": {"8 eV": 0.215, "10 eV": 1.35, "12 eV": 2.73, "15 eV": 6.07, "20 eV": 12.8, "30 eV": 22.8, "50 eV": 31.4, "70 eV": 33.5, "100 eV": 33.0, "200 eV": 27.0, "500 eV": 16.5, "1000 eV": 10.2}, "its_peak": {"eV": 78, "Å²": 33.6}, "BEB_rate_coefficient_for_Maxwellian_electrons_m³_per_s": {"kT = 2 eV": 1.6e-15, "kT = 3 eV": 9.7e-15, "kT = 5 eV": 5.1e-14, "kT = 10 eV": 2.4e-13}, "agreement": "Its first level, at 6.99 eV, is within 1% of ωB97M-V's vertical ionisation energy. Its peak is 16% above that on Hartree–Fock's levels, and its rate at kT = 3 eV is 10% above theirs."}, "in_ωB97M-V": {"dipole_moment_D": 0.69, "mean_polarisability_Å³": 26.3}, "atoms_in_ωB97X-D3(BJ)_Å": "Cu 0.000 0.000 0.000; C -1.184 -0.997 2.473; C -2.056 -0.865 1.374; C -3.036 -1.879 0.872; C -1.842 0.447 0.789; C -0.822 1.096 1.547; C -0.422 0.176 2.589; H -1.076 -1.895 3.084; H -2.997 -1.958 -0.226; H -2.839 -2.873 1.300; H -4.068 -1.593 1.141; H -2.498 0.918 0.055; H -0.553 2.152 1.495; H 0.367 0.364 3.319; C 1.840 -1.260 -0.039; C 0.802 -1.985 -0.661; C 0.254 -3.318 -0.235; C 0.363 -1.209 -1.792; C 1.172 -0.039 -1.889; C 2.058 -0.045 -0.783; H 2.377 -1.561 0.861; H 0.852 -4.146 -0.651; H -0.782 -3.450 -0.581; H 0.259 -3.417 0.862; H -0.426 -1.503 -2.486; H 1.099 0.733 -2.655; H 2.806 0.715 -0.554", "notes_on_the_results": {"doubts": ["In ωB97M-V, Cu(MeCp)2⁺ at the neutral's structure is a mixture of spins (⟨S²⟩ is 0.48, against 0.00 for a pure singlet), and no energy is corrected for that."]}, "run_times": ["ωB97X-D3(BJ) relaxations of a neutral species, with its vibrations, and its single points in four functionals and with spin–orbit coupling, and its ions at that structure, its Hartree–Fock orbitals and its dipole in small fields, in PySCF (27 atoms): 3,825 s on 16 vCPUs (Intel Xeon).", "ωB97X-D3(BJ) single points of a neutral and its cation, with the neutral's Hartree–Fock orbitals and G0W0 levels, in PySCF (27 atoms): 960 s on 16 vCPUs (AMD EPYC)."]}